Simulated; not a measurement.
{"series": "Loss of iPr from Bi(iPr)Z2 as a radical, in the gas", "what_changes": "the ligand Z, which stays", "about": "These values are gathered from the members' own records, and the series may have further members that aren't given here. A pair of members is compared in the methods that have both. The methods disagree on it if two put it in opposite orders, each by more than any stated margin, and it's otherwise too close to tell if one is within that margin. Signs are counted likewise. A percentage is null where the mean size is within the margin. Agreement between methods doesn't show that they're right.", "quantities": [{"quantity": "the reaction's enthalpy at 298 K, in kJ/mol", "methods_and_checks": ["Single points, in Gaussian bases, on PBE0-D3(BJ) structures, with shared vibrational and spin–orbit terms. CCSD(T) is in a triple-zeta basis, with MP2's correction to quadruple zeta. A member may never have been made. The check that follows covers only the members that are marked as within it. On 36 measured main-group bond enthalpies (nearly all to H, halogens or alkyls, and none of them to Ga or In), ωB97M-V is off by a mean of 10 kJ/mol (3.1%), and passes the marks that were set beforehand."], "members": [{"member": "BiH2(iPr) (Z = H)", "ωB97M-V": 175.9, "PBE0-D3(BJ)": 172.6, "r²SCAN-D4": 156.7, "ωB97M(2)": 186.7, "CCSD(T)": 186.2}, {"member": "BiMe2(iPr) (Z = Me)", "ωB97M-V": 186.7, "PBE0-D3(BJ)": 181.3, "r²SCAN-D4": 166.1, "ωB97M(2)": 197.7, "CCSD(T)": 197.2}, {"member": "Bi(iPr)3 (Z = iPr, isopropyl)", "ωB97M-V": 183.9, "PBE0-D3(BJ)": 177.3, "r²SCAN-D4": 160.8, "ωB97M(2)": 193.5, "CCSD(T)": 193.1}, {"member": "Bi(iPr)Cl2 (Z = Cl)", "ωB97M-V": 188.6, "PBE0-D3(BJ)": 184.5, "r²SCAN-D4": 169.2, "ωB97M(2)": 200.5, "CCSD(T)": 200.8}], "agreement": {"margin": 4.0, "all methods": {"on_each_member's_sign": {"agree": 4, "disagree": 0}, "on_each_pair's_order": {"agree": 4, "disagree": 0, "too_close_to_tell": 2}}, "PBE0-D3(BJ) against ωB97M-V": {"on_each_member's_sign": {"agree": 4, "disagree": 0}, "on_each_pair's_order": {"agree": 4, "disagree": 0, "too_close_to_tell": 2}, "mean_difference": -4.85, "mean_absolute_difference_as_percent_of_the_mean_size": 2.6, "mean_absolute_difference_in_changes_between_members_as_percent_of_their_mean_size": 27.4}, "r²SCAN-D4 against ωB97M-V": {"on_each_member's_sign": {"agree": 4, "disagree": 0}, "on_each_pair's_order": {"agree": 4, "disagree": 0, "too_close_to_tell": 2}, "mean_difference": -20.6, "mean_absolute_difference_as_percent_of_the_mean_size": 11.2, "mean_absolute_difference_in_changes_between_members_as_percent_of_their_mean_size": 31.5}, "ωB97M(2) against ωB97M-V": {"on_each_member's_sign": {"agree": 4, "disagree": 0}, "on_each_pair's_order": {"agree": 4, "disagree": 0, "too_close_to_tell": 2}, "mean_difference": 10.8, "mean_absolute_difference_as_percent_of_the_mean_size": 5.9, "mean_absolute_difference_in_changes_between_members_as_percent_of_their_mean_size": 17.4}, "CCSD(T) against ωB97M-V": {"on_each_member's_sign": {"agree": 4, "disagree": 0}, "on_each_pair's_order": {"agree": 4, "disagree": 0, "too_close_to_tell": 2}, "mean_difference": 10.5, "mean_absolute_difference_as_percent_of_the_mean_size": 5.7, "mean_absolute_difference_in_changes_between_members_as_percent_of_their_mean_size": 22.5}}}, {"quantity": "the length of the bond that breaks, in Å", "methods_and_checks": ["Relaxed in PBE0-D3(BJ), in the DFT code. On 33 measured gas-phase bond lengths, PBE0-D3(BJ) is off by a mean of 0.009 Å (0.5%), and passes the marks that were set beforehand."], "members": [{"member": "BiH2(iPr) (Z = H)", "PBE0-D3(BJ)": 2.28}, {"member": "BiMe2(iPr) (Z = Me)", "PBE0-D3(BJ)": 2.274}, {"member": "Bi(iPr)3 (Z = iPr, isopropyl)", "PBE0-D3(BJ)": 2.286}, {"member": "Bi(iPr)Cl2 (Z = Cl)", "PBE0-D3(BJ)": 2.265}]}]}